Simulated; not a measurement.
{"formula": "YCuSeS", "space_group": "P3m1", "property": "Seebeck coefficient against doping and temperature", "of": {"carriers": "electrons"}, "method": {"name": "Boltzmann equation at a constant relaxation time, on HSE06's bands with spin–orbit coupling, as our own script fitted them to its levels and r²SCAN's", "program": "The DFT code and BoltzTraP2 26.3.1", "known_error": "In our only tests with gaps over 1 eV in r²SCAN, on three oxides and TiCoSb, whose gaps reach 2.2 eV, it fell short of all 14 measured coefficients, typically by a third."}, "notes": ["BoltzTraP2 interpolated the bands from 494 k-points that symmetry leaves distinct, and misses further points near the edges by about 2 meV.", "Each mass is that of one parabolic band with as many electrons and the same conductivity or Seebeck coefficient.", "While one sign of carrier conducts, the coefficient depends on how the relaxation time changes with energy, and not on its length. The second set of values has scattering in proportion to the density of states, which in doped crystals missed measurements by more, nearly always falling short, and sometimes had the wrong sign.", "Doping only moves the Fermi level in the static crystal's bands, which is crude at 10²¹ per cm³. Phonon drag and polarons are left out, and whether the crystal can be so doped or so heated isn't calculated.", "The remaining notes are on the crystal's structure and ground state.", "r²SCAN puts Cu's and Ag's filled d levels too high, so such a compound's gap is typically 0.6 to 1.1 eV too narrow, and can close."], "caution": "Some of these results are doubtful; see the notes after them.", "structure": {"cell": {"a": 4.033, "c": 6.194}, "sites": [["Y", "1a", 0, 0, 0], ["Cu", "1b", "1/3", "2/3", 0.413], ["Se", "1c", "2/3", "1/3", 0.2867], ["S", "1b", "1/3", "2/3", 0.7812]], "relaxed_in": "r²SCAN", "starting_structure": "a calculated one, made by putting other elements into a structure from the Materials Project or the Crystallography Open Database and relaxing it with the learned potential PET-OMat"}, "values": {"net_doping_per_cm3": [1e+18, 1e+19, 1e+20, 1e+21], "seebeck_coefficient_microvolt_per_K": {"300 K": [-680, -482, -285, -100], "600 K": [-748, -550, -352, -157], "900 K": [-785, -586, -388, -191]}, "seebeck_coefficient_with_scattering_by_density_of_states_microvolt_per_K": {"300 K": [-637, -440, -251, -94], "600 K": [-731, -533, -336, -151], "900 K": [-774, -576, -378, -184]}, "seebeck_coefficient_by_axis_microvolt_per_K": {"a": {"300 K": [-681, -482, -286, -101], "600 K": [-748, -550, -352, -157], "900 K": [-785, -586, -388, -191]}, "c": {"300 K": [-618, -420, -226, -72], "600 K": [-713, -515, -319, -148], "900 K": [-779, -581, -385, -205]}}, "conductivity_over_relaxation_time_1e18_per_ohm_m_s": {"300 K": [0.034, 0.34, 3.4, 34], "600 K": [0.034, 0.34, 3.4, 33], "900 K": [0.033, 0.33, 3.3, 33]}, "conductivity_over_relaxation_time_by_axis_1e18_per_ohm_m_s": {"a": {"300 K": [0.05, 0.5, 5.0, 50], "600 K": [0.05, 0.5, 5.0, 49], "900 K": [0.049, 0.49, 4.9, 49]}, "c": {"300 K": [0.0016, 0.015, 0.14, 0.83], "600 K": [0.001, 0.01, 0.099, 0.81], "900 K": [0.00091, 0.0091, 0.09, 0.84]}}, "fermi_level_above_the_conduction_band_bottom_eV": {"300 K": [-0.14, -0.08, -0.01, 0.08], "600 K": [-0.33, -0.21, -0.09, 0.06], "900 K": [-0.53, -0.35, -0.17, 0.04]}, "conductivity_mass_in_electron_masses": {"300 K": [0.83, 0.83, 0.83, 0.83], "600 K": [0.84, 0.84, 0.84, 0.85], "900 K": [0.85, 0.85, 0.85, 0.86]}, "seebeck_mass_in_electron_masses": {"300 K": [4.2, 4.2, 4.2, 3.6], "600 K": [3.6, 3.6, 3.6, 3.3], "900 K": [3.2, 3.2, 3.2, 3.0]}, "highest_power_factor_over_relaxation_time_1e10_W_per_m_K2_s": {"300 K": 40, "600 K": 82, "900 K": 120}, "doping_at_that_power_factor_per_cm3": {"300 K": 5e+20, "600 K": 9e+20, "900 K": 1e+21}, "seebeck_coefficient_at_that_power_factor_microvolt_per_K": {"300 K": -159, "600 K": -166, "900 K": -191}, "gap_of_these_bands_eV": 2.14}, "ground_state": {"method": "r²SCAN", "program": "dft", "energy_above_hull_meV_per_atom": 3, "magnetic_order": "none"}, "notes_on_the_results": {"notes": ["The bands are r²SCAN's, corrected by a fit to HSE06's own levels at 76 k-points. Near the edges the fit misses a point that is left out of it by about 12 meV, on average.", "The bands have a gap of 2.14 eV, against a gap of 1.45 eV in r²SCAN with spin–orbit coupling.", "Within 0.3 eV of their bottom, the conduction bands have minima at L (3 valleys). Near the valence band's top the fit misses one of HSE06's own levels by 27 meV. Valleys with a barrier of under 15 meV between them count as one.", "The values without an axis are for grains of all orientations side by side. It can conduct under 5% as well along c as it does at best, so the coefficient there is of little use.", "The highest power factor is sought among the dopings of 10¹⁷ to 10²¹ per cm³ that give the coefficient the carriers' own sign, and leave the Fermi level within 0.5 eV of the gap. At 900 K it is still rising at one of those limits."]}, "run_times": {"this_property": ["r²SCAN+SOC single point with band energies, 5 runs (4 atoms, 144 k-points): from 9 s (bands at 3 k-points) to 20 s (bands at 54 k-points) on 4 vCPUs (AMD EPYC), summing to 67 s.", "r²SCAN+SOC single point with band energies, 3 runs (4 atoms, 144 k-points): from 12 s (bands at 129 k-points) to 22 s (bands at 218 k-points) on 16 vCPUs (AMD EPYC), summing to 47 s.", "Gaussian-process model of a hybrid's correction to the bands, 4 runs: 2 s each on 4 vCPUs (AMD EPYC), summing to 8 s.", "HSE06+SOC single point with band energies, 3 runs (4 atoms, 100 k-points, light settings): from 80 s to 2.2 min (both of those: bands at 18 k-points) on 16 vCPUs (AMD EPYC), summing to 5.0 min.", "BoltzTraP2, band interpolation and Boltzmann transport (4 atoms, 12 bands, 494 irreducible k-points): 33 s on 4 vCPUs (AMD EPYC).", "BoltzTraP2, band interpolation and search for valleys (4 atoms, 12 bands, 494 irreducible k-points): 28 s on 4 vCPUs (AMD EPYC).", "Together these used 1.7 vCPU-hours."]}}